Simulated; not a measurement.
{"formula": "Sc4NiRu2", "space_group": "R-3m", "property": "optical response and colour of a metal", "method": {"name": "r²SCAN", "program": "dft", "known_error": "In our tests on 21 metals, its reflectance near 633 nm missed the measured one by 4 percentage points in the median, but by 19 to 28 in copper, TiN and AuAl₂, and in an earlier test by 38 in VN."}, "notes": ["The spectrum is that of independent particles, without local fields or spin–orbit coupling. The free electrons' damping isn't calculated, but taken as 0.1 eV. The transitions between bands are smeared by 0.1 eV, and their lifetimes, which would smooth peaks and dips, are left out.", "A reflectance is a flat surface's at normal incidence, and the colour is that of its mirror reflection in daylight. They and ε are means over polarisations. The film is free-standing and has that mean ε, and the sunlight is AM1.5G. The sphere is far smaller than the wavelength, and a value for a range is a mean over photon energy. The dip is the lowest clear local minimum from 390 to 750 nm, and its place is only rough.", "The lowest plasmon is taken as the first energy at which ε₁ rises through zero with an ε₂ under 2, or under 5 if that zero is sharp. The strongest peak of energy loss can lie far higher. Over 8 eV ε₁ often grazes zero, so the plasmon can be many eV wide, and another zero could have counted. Its energy hasn't been tested against measurement."], "values": {"unscreened_plasma_energy_of_free_electrons_eV": 2.68, "least_unscreened_plasma_energy_over_polarisations_eV": 2.47, "polarisation_of_plasmon_and_onset": "across c", "lowest_plasmon_eV": 10.91, "interband_onset_eV": null, "reflectance_percent": {"450 nm": 44, "550 nm": 49, "633 nm": 52, "650 nm": 54}, "permittivity_at_633_nm": {"ε1": -1.8, "ε2": 15}, "dip_in_reflectance": {"wavelength_nm": 460, "reflectance_percent": 44}, "interband_ε2": {"0.5 eV": 76, "0.75 eV": 65, "1 eV": 50, "1.25 eV": 31, "1.5 eV": 23, "2 eV": 15, "3 eV": 15, "5 eV": 12}, "plasmonic_quality_−ε1/ε2_at_633_nm": 0.12, "colour_CIELAB": {"L*": 75, "a*": 0, "b*": 4, "C*": 4}, "sunlight_absorbed_by_an_opaque_piece_percent": 42, "daylight_through_a_10_nm_film_percent": 29, "width_of_hyperbolic_range_eV": 0.0, "absorption_of_a_small_sphere_in_water_um2_per_um3": {"400 to 700 nm": 16, "700 to 1350 nm": 5.3}, "mean_interband_ε2_from_800_to_2500_nm": 47}, "structure": {"cell": {"a": 4.477, "c": 21.89}, "sites": [["Sc", "6c", 0, 0, 0.1267], ["Sc", "6c", 0, 0, 0.3774], ["Ni", "3a", 0, 0, 0], ["Ru", "6c", 0, 0, 0.2535]], "relaxed_in": "r²SCAN", "starting_structure": "a calculated one from the Alexandria database"}, "ground_state": {"method": "r²SCAN", "program": "dft", "energy_above_hull_meV_per_atom": 107, "magnetic_order": "none"}, "notes_on_the_results": {"notes": ["The free electrons' plasma energy is 2.68 eV (2.8 across c and 2.5 along c). The plasmon is given for light polarised across c, where the crystal conducts best. That polarisation's ε₁ first rises through zero at 0.60 eV, but with an ε₂ of 71 that is too damped to count as a plasmon. The lowest zero that is sharp, or has little loss, is the plasmon at 10.91 eV.", "For light polarised across c, the ε₂ of the transitions between bands is already over 1 at 0.3 eV, the lowest energy that is looked at, so no onset is given. A clear window, in which it stays under 1 just above the plasmon, is looked for only where the plasmon lies under 5 eV.", "At 633 nm, by axis, ε is −3.2 + 15i across c and 1.2 + 15i along c. Depending on the polarisation, it reflects 54% across c and 48% along c, a contrast of 6 points.", "The absorption of a small sphere of it in water has no strong, clear peak between 0.5 and 5 eV, but rises to 42 μm² per μm³ by 5 eV. The sphere's plasmon needs ε₁ near −3.5 and a small ε₂.", "From 1.91 eV to 2.12 eV, ε₁ is negative for one polarisation and positive for another, and that is the widest of several such stretches. But to count as hyperbolic it has to be larger in size than ε₂ in both, and no such range is 0.05 eV wide. Within that stretch it comes nearest at 2.00 eV, where ε is −2.2 + 14i across c and 2.3 + 15i along c."]}, "run_times": {"this_property": ["r²SCAN single point with independent-particle optics (7 atoms, 500 k-points, 122 bands, k·p interpolation between the k-points): 1.7 min on 4 vCPUs (Intel Xeon)."]}}